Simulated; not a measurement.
{"formula": "ZrNi", "space_group": "Cmcm", "property": "relaxed structure and ground state", "method": {"name": "r²SCAN+D4", "program": "dft", "in_general": "The crystal is relaxed with density functional theory in a plane-wave PAW code, using r²SCAN+D4, with spin. That is r²SCAN, a meta-GGA functional, with the D4 correction for dispersion forces. DFT starts from a learned potential's guess (PET-MAD or PET-OMat) where that lies near the starting structure, and from the starting structure too where the guess goes far. A few collinear magnetic orders are tried wherever a moment survives, and the relaxation keeps the starting symmetry unless such an order lowers it. All this is at 0 K, for perfectly ordered crystals, without zero-point energy, spin–orbit coupling or a Hubbard U. D4 adds an attraction between pairs of atoms, whose strength goes by their elements, their numbers of neighbours and their estimated charges, and a term for triples. For many elements the pairs' strength can change abruptly with the number of neighbours, which put steps of up to 40 meV per atom in the energies of their measured crystals as we scaled the cells. Such steps turned up with Be, Na, Mg, K, Ca, Cr, Mn, Fe, Co, Ni, Rb, Sr, Tc, Ru, Pd, In, Sn, Cs, Ba, Eu, Re, Os, Tl and Pb, though seldom with some of them. Smaller ones, of up to about 7 meV per atom, also turned up with some of the other elements, most often Mo and W."}, "notes": ["The dispersion term of r²SCAN+D4 can change abruptly with an atom's number of neighbours. As we scaled measured crystals' cells, this put steps of up to 12 meV per atom in the energies of some with Ni. We didn't check this crystal or its elements' references for such a step. One could make its cell and energy wrong."], "values": {"volume_Å3_per_atom": 16.45, "density_g_per_cm3": 7.57, "formation_energy_eV_per_atom": -0.44, "band_gap_eV": 0.0, "magnetic_order": "none"}, "structure": {"cell": {"a": 3.258, "b": 10.002, "c": 4.039}, "sites": [["Zr", "4c", 0, 0.1382, 0.25], ["Ni", "4c", 0, 0.4168, 0.25]], "relaxed_in": "r²SCAN+D4", "starting_structure": "a measured one from the Crystallography Open Database", "before_relaxation": {"space_group": "Cmcm", "cell": {"a": 3.268, "b": 9.937, "c": 4.101}, "sites": [["Zr", "4c", 0, 0.1391, 0.25], ["Ni", "4c", 0, 0.4183, 0.25]]}}, "measured": ["Measured at an unlisted temperature: a = 3.268 Å, b = 9.937 Å and c = 4.101 Å (Kirkpatrick et al., Acta Crystallographica 15, 252, 1962; COD 2310219). The relaxed volume is 1.2% smaller. In the measured cell, the relaxed fractional coordinates put every atom within 0.02 Å of its measured place."], "notes_on_the_results": {"notes": ["Relaxed ZrNi: space group Cmcm, 4 atoms in the primitive cell, 16.45 Å³ per atom, 7.57 g/cm³", "Neighbours: Zr has 7 Ni (4 at 2.65, 2 at 2.75 and 1 at 2.79 Å) and 8 Zr (2 at 3.26 and 6 at 3.42 Å). Ni has 2 Ni at 2.62 Å and 7 Zr (4 at 2.65, 2 at 2.75 and 1 at 2.79 Å).", "Formation energy: −0.440 eV per atom, from ω-Zr (space group P6/mmm; r²SCAN+D4 puts this form 13 meV per atom lower than hcp Zr) and ferromagnetic fcc Ni (space group Fm-3m).", "Magnetism: no moments. No lower state came from starting with parallel or opposed spins.", "Band gap (r²SCAN+D4): none, so it is a metal. The density of states at the Fermi level, averaged over about 0.1 eV, is 0.48 per eV per atom."]}, "run_times": {"this_calculation": ["r²SCAN+D4 single point, 10 runs: from 4 s (4 atoms, 540 k-points, light settings) to 48 s (8 atoms, 240 k-points, spin-polarised, light settings) on 4 vCPUs, summing to 4.2 min.", "r²SCAN+D4 single point (8 atoms, 270 k-points, spin-polarised, light settings): 17 s on 16 vCPUs (AMD EPYC).", "r²SCAN+D4 relaxation (4 atoms, 576 k-points, 9 steps): 32 s on 4 vCPUs (AMD EPYC).", "r²SCAN+D4 relaxation (4 atoms, 3,300 k-points, 7 steps): 39 s on 16 vCPUs (AMD EPYC).", "r²SCAN+D4 single point with band energies (4 atoms, 648 k-points, bands at 509 k-points): 12 s on 4 vCPUs (AMD EPYC).", "Together these used 35 vCPU-minutes."]}}